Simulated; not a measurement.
{"formula": "CdBeS2", "space_group": "I-42d", "property": "surface energy and band edges", "of": {"face": "(1 1 0)", "termination": "S, with CdBe at 0.25 Å beneath it as cut"}, "method": {"name": "r²SCAN on a slab, with HSE06 for the band edges that are marked so", "program": "dft", "known_error": "In our tests on ten faces, ionisation energies were on average 0.4 eV off in HSE06 and 0.8 in r²SCAN, and up to 1.1 and 1.7 too low (MgO), and seven faces' affinities 0.3 and 0.4 eV off on average, and up to 0.9 and 1.2; the surface energy is untested."}, "notes": ["The cut breaks 5.1 Be–S (2.13 Å) and 5.1 Cd–S (2.54 Å) bonds per nm², for the two new faces together.", "The slab is bare and stoichiometric. A learned potential (PET-OMat) chose its cut and starting positions, from which r²SCAN relaxed it, with its middle held. A reconstruction may have been missed.", "The remaining notes are on the crystal's structure and ground state.", "The gap in r²SCAN is typically 20 to 30% too narrow, by our tests."], "values": {"surface_energy_J_per_m2": 0.54, "ionisation_energy_eV": 6.38, "electron_affinity_eV": 3.42, "ionisation_energy_hse06_eV": 6.75, "electron_affinity_hse06_eV": 3.22, "gap_at_face_eV": 2.97, "tensile_surface_stress_averaged_over_directions_N_per_m": 0.4, "outer_atoms_move_out_from_slab_middle_A": {"S": 0.08}}, "structure": {"cell": {"a": 5.47, "c": 10.183}, "sites": [["Cd", "4a", 0, 0, 0], ["Be", "4b", 0, 0, 0.5], ["S", "8d", 0.3137, 0.25, 0.125]], "relaxed_in": "r²SCAN", "starting_structure": "a calculated one from the Alexandria database", "slab": {"atoms": 40, "thickness_A": 19.3, "surface_cell": {"a": 6.39, "b": 6.39, "gamma": 105.6}}}, "ground_state": {"method": "r²SCAN", "program": "dft", "energy_above_hull_meV_per_atom": 36, "magnetic_order": "none"}, "run_times": {"this_property": ["The learned potential PET-OMat, first guess at the structure, which DFT may not use (8 atoms): 9 s on 4 vCPUs (AMD EPYC).", "The learned potential PET-OMat, screening and relaxations of candidate slabs, 3 runs (at most 128 atoms): from 29 s (1 face) to 7.6 min (13 faces) on 16 vCPUs (AMD EPYC), summing to 9.3 min.", "r²SCAN relaxation in a fixed cell, 6 runs (cell with vacuum): from 11 s (24 atoms, 9 k-points, 4 steps) to 34 s (72 atoms, 6 k-points, 5 steps) on 16 vCPUs (AMD EPYC), summing to 2.0 min.", "r²SCAN single point, 5 runs (cell with vacuum): from 14 s (32 atoms, 16 k-points) to 29 s (72 atoms, 8 k-points) on 16 vCPUs (AMD EPYC), summing to 1.8 min.", "r²SCAN single point, 8 runs: from 8 s (8 atoms, 80 k-points) to 32 s (24 atoms, 16 k-points, cell with vacuum) on 4 vCPUs (AMD EPYC), summing to 2.8 min.", "r²SCAN single point with band energies, 3 runs (cell with vacuum): from 37 s (32 atoms, 16 k-points, bands at 38 k-points) to 90 s (72 atoms, 8 k-points, bands at 18 k-points) on 16 vCPUs (AMD EPYC), summing to 3.0 min.", "r²SCAN single point with band energies (8 atoms, 75 k-points, bands at 1 k-point): 6 s on 4 vCPUs (AMD EPYC).", "HSE06 single point (8 atoms, 75 k-points): 9 s on 16 vCPUs (AMD EPYC).", "HSE06 single point, 3 runs (cell with vacuum): from 20 s (24 atoms, 4 k-points) to 77 s (48 atoms, 3 k-points) on 16 vCPUs (AMD EPYC), summing to 2.1 min.", "Together these used 5.1 vCPU-hours.", "These runs were for 3 cuts of its faces together."]}}